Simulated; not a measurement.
{"formula": "Ti11Ni4", "space_group": "P4_2/mnm", "property": "Bader charges", "method": {"name": "r²SCAN, with Bader's analysis of the density", "program": "our DFT code", "known_error": "In our tests on over 100 crystals, our DFT code's and VASP's mean charges of an element differed by 0.01 e in the median, and by about 0.3 e at most, in perchlorates, where our DFT code's match a calculation with all the electrons."}, "notes": ["Sites are numbered by element in the order of the structure's list, and are given only where an element's atoms differ by 0.05 e or more.", "A Bader charge is not an oxidation state: in a salt it's usually smaller, and in an alloy it also counts how the atoms share the space.", "Our own script averages the atoms' charges, and gives any maximum of the density on a bond between two like atoms of a non-metal or metalloid to those atoms.", "Electrons between the atoms, as in an electride, count as an atom's unless the density has a maximum there."], "caution": "The crystal's structure or ground state is in some doubt; see the notes after the results.", "structure": {"cell": {"a": 9.46, "c": 4.961}, "sites": [["Ti", "2a", 0, 0, 0], ["Ti", "4f", 0.3961, 0.3961, 0], ["Ti", "8i", 0.1265, 0.4634, 0], ["Ti", "8j", 0.1926, 0.1926, 0.2602], ["Ni", "8i", 0.0606, 0.7436, 0]], "relaxed_in": "r²SCAN", "starting_structure": "a calculated one from the Open Quantum Materials Database"}, "values": {"mean_charges_e": {"Ti": 0.69, "Ni": -1.9}, "charges_of_unlike_sites_e": {"Ti1": 0.64, "Ti2": 0.57, "Ti3": 0.81, "Ti4": 0.65}, "mean_basin_volumes_Å3": {"Ti": 13.0, "Ni": 19.8}}, "ground_state": {"method": "r²SCAN", "program": "our DFT code", "energy_above_hull_meV_per_atom": 5, "magnetic_order": "antiferromagnetic", "kind_of_order_is_decided_in_this_method": false}, "notes_on_the_results": {"notes": ["The remaining notes are on the crystal's structure and ground state.", "The magnetic order is undecided, since the lowest states are too close to rank with confidence. DFT often gives a metal weak moments that the real one lacks, so this one's may not be real."]}, "run_times": {"this_property": ["Our DFT code, r²SCAN single point with Bader charges (30 atoms, 192 k-points, spin-polarised): 4.3 min on 16 vCPUs (Intel Xeon)."]}}